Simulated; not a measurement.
{"formula": "CrU2N3", "space_group": "Immm", "property": "plasma frequency and Fermi velocity", "method": {"name": "r²SCAN", "program": "The DFT code and BoltzTraP2 26.3.1", "known_error": "In our tests on 28 metals, its plasma frequencies missed the measured ones by 13% in the median and were mostly too high, most of all in the magnets Fe and FeSn, at 1.7 and 2.6 times the measured."}, "notes": ["BoltzTraP2 interpolated the bands from 946 irreducible k-points. The sums over the Fermi surface are at 300 K, without spin–orbit coupling, averaged over magnetic domains. The plasma frequency is Drude's, unscreened. All electrons are taken to have one mean free path λ, which isn't calculated. Correlations that make electrons heavier are left out.", "In reality an actinide's 5f bands are much changed by spin–orbit coupling and by correlation, which are left out, so these figures are only a rough guide wherever those bands reach the Fermi level.", "These are the figures of the magnetic order that is given, and can change much with that order.", "The remaining notes are on the crystal's structure and ground state.", "A partly filled 5f shell has several states in r²SCAN, and a calculation can end in one that is up to 0.1 eV per atom above the lowest, with another gap and another ranking of the magnetic orders. In our tests, r²SCAN's volumes for metals with moments on uranium ran from 4% too small to 7% too large. In our tests against measurement, r²SCAN bound U₂N₃ too strongly, by 0.12 to 0.15 eV per atom, though it had UN's formation energy right.", "DFT can miss strong correlation in the 5f bands of uranium, so the real states at the Fermi level may be quite different.", "r²SCAN can give a metal moments that are too large, or that the real one lacks, and can choose the wrong order.", "r²SCAN puts the magnetic metals Cr, Fe and Co too low in energy beside many of their compounds, so this crystal's energy above the hull may be too high."], "caution": "The crystal's structure or ground state is in some doubt; see the notes after the results.", "structure": {"cell": {"a": 3.329, "b": 3.798, "c": 12.313}, "sites": [["Cr", "2a", 0, 0, 0], ["U", "4i", 0, 0, 0.3536], ["N", "2d", 0.5, 0, 0.5], ["N", "4i", 0, 0, 0.168]], "relaxed_in": "r²SCAN", "starting_structure": "a calculated one from the Materials Project"}, "values": {"plasma_frequency_eV": 1.46, "rms_fermi_velocity_1e5_m_per_s": 1.3, "resistivity_times_mean_free_path_1e-16_ohm_m2": 33.8, "lowest_plasma_frequency_eV": 1.4, "highest_plasma_frequency_eV": 1.49, "resistivity_times_mean_free_path_along_best_axis_1e-16_ohm_m2": 29.9, "resistivity_times_mean_free_path_along_worst_axis_1e-16_ohm_m2": 37.4}, "ground_state": {"method": "r²SCAN", "program": "dft", "energy_above_hull_meV_per_atom": 27, "magnetic_order": "antiferromagnetic", "kind_of_order_is_decided_in_this_method": false}, "notes_on_the_results": {"notes": ["The plasma frequency is 1.49 eV along c, 1.49 along b and 1.40 along a, with a root mean square of 1.46. On their own k-mesh, these sums have 0.63 states per eV and atom at the Fermi level.", "The resistivity times λ is 29.9 × 10⁻¹⁶ Ω m² along c, 35.0 along a and 37.4 along b, with a harmonic mean of 33.8.", "The remaining notes are on the crystal's structure and ground state.", "The ground state's moments on uranium are the spins alone, without the orbital moments that spin–orbit coupling brings. The real moments on uranium, and their order, may be quite different, and in many such metals they vanish.", "The magnetic order is undecided, since the lowest states are too close to rank with confidence.", "In its magnetic order, a distortion strains the crystal by up to 0.6% and shifts atoms by up to 0.05 Å, which is averaged out in the structure that is given."]}, "run_times": {"this_property": ["r²SCAN single point with band energies, 6 runs (12 atoms, 800 k-points, spin-polarised): from 59 s (bands at 138 k-points) to 1.7 min (bands at 473 k-points) on 16 vCPUs (AMD EPYC), summing to 8.5 min.", "BoltzTraP2, band interpolation and Boltzmann transport, 3 runs (12 atoms, 16 bands): from 5 s (138 irreducible k-points) to 9 s (946 irreducible k-points) on 4 vCPUs (AMD EPYC), summing to 21 s.", "Together these used 2.3 vCPU-hours."]}}